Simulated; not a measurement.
{"formula": "CaSiN2", "space_group": "Pbca", "property": "point defect", "of": {"defect": "Li on Ca's site", "site": ["Ca", "8c", 0.241, 0.509, 0.5651]}, "method": {"name": "r²SCAN supercell at one k-point, searched from several starting structures in PBEsol, corrected for its size, and set against HSE06's band edges", "program": "VASP 6.6.1, with our DFT code for the band edges and the permittivity, and pydefect 0.10.1 for the correction", "known_error": "Twenty-four acceptors' levels were 0.26 eV from measured ones on average, and mostly too deep, and localised holes were up to 0.8 eV too deep; formation energies were 0.5 eV off for Schottky and Frenkel pairs, nearly all in halides, and a like calculation of neutral oxygen vacancies was 0.8 eV off."}, "notes": ["The remaining notes are on the crystal's structure and ground state.", "A real form can lie above another if it is made at high pressure or temperature. DFT can also misrank two forms, as r²SCAN puts rutile above anatase, and hcp Co above bcc.", "The gap in r²SCAN is typically 20 to 30% too narrow, by our tests."], "caution": "Some of these results are doubtful; see the notes after them.", "structure": {"cell": {"a": 5.121, "b": 10.196, "c": 14.788}, "sites": [["Ca", "8c", 0.1521, 0.2257, 0.1875], ["Ca", "8c", 0.241, 0.509, 0.5651], ["Si", "8c", 0.1837, 0.23, 0.4373], ["Si", "8c", 0.2272, 0.5163, 0.812], ["N", "8c", 0.0949, 0.5232, 0.2156], ["N", "8c", 0.1486, 0.7231, 0.0354], ["N", "8c", 0.1953, 0.5732, 0.4091], ["N", "8c", 0.2234, 0.1799, 0.8382]], "relaxed_in": "r²SCAN", "starting_structure": "a measured one from the Crystallography Open Database"}, "values": {"host_band_gap_eV": 4.75, "stable_charges": [0, -1], "further_charges_may_be_stable": true, "transition_levels": [{"charges": "0/-1", "above_valence_band_eV": 0.54, "below_conduction_band_eV": 4.2, "kind": "hole localised at the defect"}], "formation_energy_with_fermi_level_at_valence_band_top_eV": {"0": 1.6, "-1": 2.15}, "formation_energy_with_fermi_level_in_mid_gap_eV": -0.23, "growth_for_these_energies": {"favours_the_defect": "most", "chemical_potentials_from_elements_at_0_K_eV": {"Li": -0.74, "Ca": -1.63}, "in_equilibrium_with": ["N₂ gas at 1000 K and 1 bar", "solid Li₂SiN₂ from our own calculations", "solid LiSi₂N₃ from the Materials Project"]}, "unpaired_electrons": {"0": 1, "-1": 0}}, "ground_state": {"method": "r²SCAN", "program": "our DFT code", "energy_above_hull_meV_per_atom": 14, "magnetic_order": "none"}, "notes_on_the_results": {"notes": ["Charges from +1 to −1 were calculated, in a supercell of 128 atoms whose images lie 10.2 Å apart. There, at one mean-value k-point, away from Γ, VASP relaxed ten defect structures with PBEsol, and then, with r²SCAN, the best at each charge that the defect held. A relaxation stops, often at its first step in the second functional, once it is predicted to gain under 4 meV more in the first or 8 meV in the second, and that gain is counted. One that runs out of steps may have up to 50 meV left. The size correction (after Kumagai and Oba) uses a static permittivity of 10.9 to 17.4 by axis. Of two sites it is on the one that is lowest at a charge of −1, by 0.40 eV in PBEsol. Its other charges were started only there, and on another site its levels may differ.", "Aligned by the mean electrostatic potential, HSE06's valence-band top lies 0.59 eV below r²SCAN's, and its conduction-band bottom 0.15 eV above r²SCAN's, whose gap is 4.01 eV with the supercell's settings. Unless it is said below, a deep level stays put while those edges move, so its depth changes by that edge's shift.", "At the level (0/−1) the hole is localised on a single N (one with 3 Ca and 2 Si neighbours). Its energy is taken from the orbital that it empties, in the distorted cell with that orbital filled, since r²SCAN would spread it out, and moves with the valence-band top from r²SCAN to HSE06. In our tests holes that spread this far over their neighbours came out 0.2 to 0.3 eV too deep in a cell of the usual size. It isn't known whether the defect can turn positive, since no starting structure put a second hole into the first one's distortion.", "At a charge of −1, it has 4 N at 2.11 to 2.44 Å, where Ca had 5 N at 2.40 to 2.81 Å (of which 1 N is now 3.41 Å away), and lies 0.5 Å off the site. At a charge of 0 the defect has the localised hole. 39% of its orbital is on one N, with 31% in all on four more N nearby. The first N's 2 bonds to Si, of 1.74 Å, lengthen by 0.02 Å, and its 3 bonds to Ca, of 2.41 to 3.03 Å, lengthen by between 0.05 and 0.09 Å.", "The following capture's numbers are only for information, and aren't settled, since the carrier is loosely trapped, and in GaN such a one's emission came out 0.8 eV too low. At a charge of 0 the defect can capture an electron from the conduction-band bottom, which frees 4.20 eV. The atoms then move, by 1.4 amu^½ Å in mass-weighted distance, and give 0.51 eV to phonons, so the emission peaks at 3.69 eV. Of that relaxation, 0.23 eV is the correction for the cell's size, mostly for the ions' polarisation beyond it. The motion and its forces are only those within the cell. By the forces that set off that motion, the phonons' mean energy is 82 meV, and so the Huang–Rhys factor is 6.2. That makes the band 0.48 eV wide at half its height in the cold, and 0.50 eV at 300 K. The two states' parabolas cross 6.7 eV up, which is the classical barrier to capture without light. Any error in HSE06's gap passes into these energies.", "By this method a hole also traps itself in the perfect crystal, by perhaps 0.26 eV, so no more than the rest of its depth binds it to the defect.", "N₂ is taken as no richer than at 1000 K and 1 bar, and all else is at 0 K. With the Fermi level less than 2.60 eV below the conduction-band bottom its energy is below zero, so it would form until it had pushed the Fermi level back.", "Only the nearest neighbours are listed, so longer bonds may be left out. HSE06 often makes so wide a gap too narrow, by a few tenths of an eV or, in the widest, by over 2 eV, so levels may lie further from one edge or both than is given, and one just inside the true gap may be missed. The edges' error also passes into the formation energies of charged states, and of those with a shallow or localised carrier.", "The remaining notes are on the crystal's structure and ground state.", "The crystal lies 14 meV per atom above another structure of this formula, one from our own calculations in space group P2_12_12_1."]}, "run_times": {"this_property": ["Our DFT code, r²SCAN single point (64 atoms, 16 k-points): 15 s on 16 vCPUs (AMD EPYC).", "Our DFT code, HSE06 single point with band energies (64 atoms, 8 k-points, bands at 1 k-point): 3.4 min on 32 vCPUs (AMD EPYC).", "Our DFT code, r²SCAN single point with band energies (64 atoms, 30 k-points, bands at 4 k-points): 25 s on 16 vCPUs (AMD EPYC).", "Our DFT code, r²SCAN DFPT Γ-point phonons, permittivity and Born charges with their ground state (64 atoms, 16 k-points, further k-points of its own for the field's response): 5.7 min on 16 vCPUs (AMD EPYC).", "pydefect, finite-size charge corrections, 18 runs: 2 to 7 s each on 4 vCPUs (AMD EPYC), summing to 70 s.", "Its runs, timed or not, include those on the perfect crystal, and any on an element, but not those behind its hull of competing phases."]}}